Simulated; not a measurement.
{"formula": "RbCuNpS3", "space_group": "Cmcm", "property": "relaxed structure and formation energy", "method": {"name": "r²SCAN", "program": "dft", "known_error": "On compounds of Pa to Cm in our tests, with or without rVV10, it missed over 50 measured formation enthalpies by 0.07 to 0.08 eV per atom and 147 volumes by 2.2% on average."}, "notes": ["A learned potential took the relaxation's first steps, and DFT finished it. No distortion of lower symmetry was looked for, except any that an order of spins or orbitals brings, so the crystal may be unstable against one.", "The values with spin–orbit coupling rest on a further run, with no atom moved and the spins started along c. All the others leave it out. With Pa to Cm we haven't tested the coupling's effect on the formation energy against measurement, and it can differ much between functionals and between programs.", "The hull is built from a list of measured and predicted phases of these elements, in the same method. Most of those were relaxed by a learned potential and then loosely by DFT, which in a few left the potential's cell as it was.", "In our tests the cohesive energies of 22 transition metals missed by 0.4 eV per atom on average, and a compound carries its elements' errors in proportion.", "In our tests the cohesive energies of Th to Cm missed by up to 1 eV per atom.", "A label such as S1 counts that element's sites, in the structure's order.", "The formation energy is relative to bcc Rb, fcc Cu, α-Np and orthorhombic S₈.", "Our list of phases has no other structure of this formula, so none was compared.", "A partly filled 5f shell has several states in r²SCAN, and a calculation can end in one that is up to 0.1 eV per atom above the lowest, with another gap and another ranking of the magnetic orders.", "The moments on neptunium are the spins alone, without the orbital moment, which opposes the spin and is usually as large or larger. The real moments on neptunium, and their order, may be quite different, or they may vanish.", "Neptunium has no stable isotope, so this crystal is radioactive.", "r²SCAN can choose the wrong magnetic order, or give one to a crystal that really has none."], "caution": "Some of these results are doubtful; see the notes after them.", "values": {"formation_energy_eV_per_atom": -1.553, "energy_above_hull_meV_per_atom": 0, "cohesive_energy_eV_per_atom": 4.53, "band_gap_eV": 0.92, "gap_is_direct": false, "least_direct_gap_eV": 0.94, "density_g_per_cm3": 5.33, "volume_Å3_per_atom": 25.03, "magnetic_order": "ferromagnetic", "kind_of_order_is_decided_in_this_method": false, "net_moment_μB_per_formula_unit": 3.0, "formation_energy_with_spin_orbit_eV_per_atom": -1.545, "band_gap_with_spin_orbit_eV": 0.83, "dimensions_of_bonding": 3, "is_polar": false, "nearest_neighbours_Å": {"Cu–S": 2.29, "Np–S": 2.7, "Rb–S": 3.36}, "neighbours": {"Rb": "8 S (2 at 3.36, 4 at 3.46 and 2 at 3.69 Å)", "Cu": "4 S (2 at 2.29 and 2 at 2.39 Å) and 4 Np at 3.30 Å [CuS₄ tetrahedron, angles 107 to 116°]", "Np": "6 S (2 at 2.70 and 4 at 2.71 Å) and 4 Cu at 3.30 Å [NpS₆ octahedron, angles 85 to 95°]", "S1": "2 Cu at 2.39 Å (114° apart), 2 Np at 2.70 Å and 2 Rb at 3.36 Å", "S2": "1 Cu at 2.29 Å, 2 Np at 2.71 Å and 3 Rb (2 at 3.46 and 1 at 3.69 Å)"}, "shortest_distances_of_other_pairs_Å": {"Rb–Cu": 3.83, "Rb–Rb": 4.0, "Cu–Cu": 4.0, "Np–Np": 4.0}, "lowest_mixture_of_other_formulas": [{"formula": "Rb2Np3S6", "space_group": "C2/m", "share_of_atoms": 0.611, "formation_energy_eV_per_atom": -1.971, "structure_is_from": "Alexandria"}, {"formula": "RbCu3S3", "space_group": "Pm-3n", "share_of_atoms": 0.389, "formation_energy_eV_per_atom": -0.599, "structure_is_from": "Alexandria"}], "energy_above_that_mixture_meV_per_atom": -116}, "measured": ["Measured at 100 K: a = 3.962 Å, b = 14.372 Å and c = 10.223 Å (Wells et al., Inorganic Chemistry, 2009; COD 4303823). The relaxed volume is 3.2% larger. In the measured cell, the relaxed fractional coordinates put every atom within 0.06 Å of its measured place.", "Measured: volume 24.26 Å³/atom (100 K, diffraction)."], "structure": {"cell": {"a": 3.998, "b": 14.558, "c": 10.321}, "sites": [["Rb", "4c", 0, 0.2587, 0.25], ["Cu", "4c", 0, 0.5343, 0.25], ["Np", "4a", 0, 0, 0], ["S", "4c", 0, 0.9444, 0.25], ["S", "8f", 0, 0.3819, 0.5621]], "relaxed_in": "r²SCAN", "before_relaxation": {"source": "a measured one from the Crystallography Open Database", "space_group": "Cmcm", "cell": {"a": 3.962, "b": 14.372, "c": 10.223}, "sites": [["Rb", "4c", 0, 0.2582, 0.25], ["Cu", "4c", 0, 0.5348, 0.25], ["Np", "4a", 0, 0, 0], ["S", "4c", 0, 0.9413, 0.25], ["S", "8f", 0, 0.379, 0.5584]]}}, "notes_on_the_results": {"notes": ["Through its 4 S, Cu shares edges with 4 Np, and corners with 2 Cu (Cu–S–Cu 114°). Through its 6 S, Np shares edges with 4 Cu and 2 Np, and corners with 2 Np (Np–S–Np 145°). That count leaves out Rb.", "The relaxed crystal is itself among the listed phases, one from the Materials Project, and the Materials Project or the COD lists a sample in its space group.", "The magnetic order is undecided, since the states that were compared may fill their orbitals differently.", "An earlier run with moments ended about 32 meV per atom below the ground state that is given, in a state of the electrons that the final runs didn't find again. So the crystal's energy is probably too high by about that, and the differences between its magnetic orders are in doubt.", "The band gap is indirect, from a point near k = (0.44, 1, 0) to the zone-boundary point k = (0, 1, 0). Both edges of the gap belong to the majority spin. The least direct gap within one spin lies at the zone-boundary point k = (0, 1, 0). r²SCAN puts the filled 5f levels of neptunium too high and the empty ones too low, so the real gap may be much wider than r²SCAN's. Here k is in the reciprocal axes of the conventional cell."]}, "run_times": {"relaxation_and_ground_state": ["r²SCAN single point, 5 runs (12 atoms): from 27 s (81 k-points, light settings) to 2.6 min (80 k-points, spin-polarised, light settings) on 4 vCPUs (AMD EPYC), summing to 6.4 min.", "r²SCAN single point, 16 runs (spin-polarised): from 14 s (12 atoms, 81 k-points, light settings) to 9.3 min (24 atoms, 96 k-points) on 16 vCPUs (AMD EPYC), summing to 41 min.", "r²SCAN relaxation, 7 runs (spin-polarised): from 86 s (24 atoms, 20 k-points, 4 steps) to 8.3 min (24 atoms, 24 k-points, 6 steps) on 16 vCPUs (AMD EPYC), summing to 29 min.", "r²SCAN single point with band energies, 2 runs (12 atoms, 144 k-points, spin-polarised): 1.8 min (bands at 99 k-points) and 2.0 min (bands at 24 k-points) on 16 vCPUs (AMD EPYC).", "r²SCAN single point with band energies (12 atoms, 40 k-points, bands at 15 k-points, spin-polarised): 3.8 min on 4 vCPUs (AMD EPYC).", "r²SCAN+SOC single point with band energies (12 atoms, 40 k-points, bands at 15 k-points): 2.5 min on 16 vCPUs (AMD EPYC).", "Together these used 21 vCPU-hours."]}}